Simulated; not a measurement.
{"formula": "Pd8Si2As", "space_group": "C2/m", "property": "plasma frequency and Fermi velocity", "method": {"name": "r²SCAN", "program": "The DFT code and BoltzTraP2 26.3.1", "known_error": "In our tests on 28 metals, its plasma frequencies missed the measured ones by 13% in the median and were mostly too high, most of all in the magnets Fe and FeSn, at 1.7 and 2.6 times the measured."}, "notes": ["BoltzTraP2 interpolated the bands from 2731 irreducible k-points. The sums over the Fermi surface are at 300 K, without spin–orbit coupling. The plasma frequency is Drude's, unscreened. All electrons are taken to have one mean free path λ, which isn't calculated. Correlations that make electrons heavier are left out."], "structure": {"cell": {"a": 14.698, "b": 3.986, "c": 5.813, "beta": 107.91}, "sites": [["Pd", "4i", 0.0928, 0, 0.4615], ["Pd", "4i", 0.1718, 0, 0.9681], ["Pd", "4i", 0.2947, 0, 0.6819], ["Pd", "4i", 0.4671, 0, 0.2223], ["Si", "4i", 0.318, 0, 0.3025], ["As", "2a", 0, 0, 0]], "relaxed_in": "r²SCAN", "starting_structure": "a calculated one from the Alexandria database"}, "values": {"plasma_frequency_eV": 4.72, "rms_fermi_velocity_1e5_m_per_s": 6.1, "resistivity_times_mean_free_path_1e-16_ohm_m2": 14.3, "lowest_plasma_frequency_eV": 3.72, "highest_plasma_frequency_eV": 5.4, "resistivity_times_mean_free_path_along_best_axis_1e-16_ohm_m2": 12.1, "resistivity_times_mean_free_path_along_worst_axis_1e-16_ohm_m2": 19.5}, "ground_state": {"method": "r²SCAN", "program": "dft", "energy_above_hull_meV_per_atom": 7, "magnetic_order": "none"}, "notes_on_the_results": {"notes": ["The plasma frequency is 5.40 eV along b, 4.88 at 4° from the normal to the ab plane and 3.72 at 4° from a, with a root mean square of 4.72. On their own k-mesh, these sums have 0.34 states per eV and atom at the Fermi level.", "The resistivity times λ is 12.1 × 10⁻¹⁶ Ω m² along b, 13.1 at 3° from the normal to the ab plane and 19.5 at 3° from a, with a harmonic mean of 14.3."]}, "run_times": {"this_property": ["r²SCAN single point with band energies, 9 runs (11 atoms, 315 k-points): from 13 s (bands at 137 k-points) to 26 s (bands at 1,014 k-points) on 16 vCPUs, summing to 3.1 min.", "BoltzTraP2, band interpolation and Boltzmann transport, 4 runs (11 atoms, 5 bands): from 5 s (137 irreducible k-points) to 44 s (2,731 irreducible k-points) on 4 vCPUs (AMD EPYC), summing to 61 s.", "Together these used 54 vCPU-minutes."]}}